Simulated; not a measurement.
{"formula": "InS", "space_group": "P-6m2", "property": "electric field gradients and quadrupole couplings", "method": {"name": "r²SCAN+rVV10", "program": "dft", "known_error": "In our tests on 74 crystals, 83 quadrupole couplings of various elements lay typically 10% from the measured ones, and within 25% four times in five, though small ones can be far off."}, "notes": ["The gradients are for atoms at rest. Vzz is the tensor's principal value of largest size. A coupling is the size of eQVzz/h, for the isotope's tabulated quadrupole moment Q (Stone, IAEA, INDC(NDS)-0833, 2021). A site's number counts its element's sites in the structure's order.", "Spin–orbit coupling is left out, which can move the gradients at and beside In. In our tests it moved some heavy elements' by next to nothing, and Bi's in Bi₂Se₃ by over half.", "The remaining notes are on the crystal's structure and ground state.", "The gap in r²SCAN+rVV10 is typically 20 to 30% too narrow, by our tests."], "values": {"sites": {"In1": {"Vzz_1e21_V_per_m2": -11.4, "asymmetry": 0.0, "Vzz_axis": "along c (towards a neighbouring In)", "isotope": "115In", "quadrupole_coupling_size_MHz": 213, "highest_NQR_line_MHz": 35.5}, "In2": {"Vzz_1e21_V_per_m2": -11.5, "asymmetry": 0.0, "Vzz_axis": "along c (towards a neighbouring In)", "isotope": "115In", "quadrupole_coupling_size_MHz": 214, "highest_NQR_line_MHz": 35.7}, "S1": {"Vzz_1e21_V_per_m2": -4.48, "asymmetry": 0.0, "isotope": "33S", "quadrupole_coupling_size_MHz": 7.51, "highest_NQR_line_MHz": 3.76}, "S2": {"Vzz_1e21_V_per_m2": -4.39, "asymmetry": 0.0, "isotope": "33S", "quadrupole_coupling_size_MHz": 7.37, "highest_NQR_line_MHz": 3.69}}}, "structure": {"cell": {"a": 3.869, "c": 16.24}, "sites": [["In", "2g", 0, 0, 0.0859], ["In", "2h", "1/3", "2/3", 0.4141], ["S", "2g", 0, 0, 0.3421], ["S", "2i", "2/3", "1/3", 0.1579]], "relaxed_in": "r²SCAN+rVV10", "starting_structure": "a guess, made by putting other elements into another crystal's structure, and relaxing or resizing it with learned potentials"}, "ground_state": {"method": "r²SCAN+rVV10", "program": "dft", "energy_above_hull_meV_per_atom": 14, "magnetic_order": "none"}, "notes_on_the_results": {"notes": ["By Löwdin's projections, In1's p orbital along the axis of Vzz holds 0.69 electrons, and the two across it 0.47 each on average; In2's p orbital along the axis of Vzz holds 0.69 electrons, and the two across it 0.47 each on average. These counts move charge from anions to cations, so they compare only between sites with like neighbours, and to about 0.03 electron. In our tests such counts followed large changes of a gradient, but not always those of about 10%.", "The remaining notes are on the crystal's structure and ground state.", "The crystal lies 14 meV per atom above another structure of this formula, a measured one (COD 1540925) in space group Pnnm."]}, "run_times": {"this_property": ["r²SCAN+rVV10 single point with electric field gradients (8 atoms, 300 k-points): 11 s on 4 vCPUs (AMD EPYC).", "r²SCAN+rVV10 single point (8 atoms, 300 k-points): 17 s on 4 vCPUs (AMD EPYC).", "Together these used 1.9 vCPU-minutes."]}}